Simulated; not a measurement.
{"property": "hyperfine couplings of a paramagnetic defect, as ESR and ENDOR would see them", "host": "monoclinic HfO₂", "formula": "HfO2", "defect": "Ta on a site of Hf next to an interstitial N", "symbol": "Ta_Hf–N_i", "charge": 1, "spin_S": "1/2", "method": "Every coupling is calculated by DFT, and not measured, in the plane-wave PAW program VASP 6.6.1 (a patched build), with the tensors as in Szász, Hornos, Marsman and Gali (Phys. Rev. B 88, 075202). Each is under its method's name: the screened hybrid HSE06; DD-PBE0, an unscreened hybrid with a share of 1/ε∞ = 0.22 of exact exchange (with ε∞ from r²SCAN in our DFT code); the meta-GGA r²SCAN; or the GGA PBEsol. With less exact exchange a trapped carrier tends to spread further. The cell has 144 sites, on r²SCAN's lattice from our DFT code, with the Γ point alone, a cutoff of 400 eV and the PAW files Hf_sv, N, O and Ta_sv_GW. The starting structure and the spin came from an earlier search over sites, shapes and spins, in r²SCAN and HSE06 in our DFT code. HSE06 relaxed it at that spin, aiming at forces under 0.05 eV/Å. Each method was then made self-consistent at that one structure and spin, from HSE06's orbitals. The contact term includes VASP's perturbative term for the core's polarisation at N and O, which VASP finds with a GGA's potential in every method. It leaves out the frozen core's polarisation at Hf and Ta. No quadrupole coupling is given for Ta and Hf, as the field gradient there depends too much on the PAW file or on spin–orbit coupling. The calculation is scalar-relativistic, with no spin–orbit coupling, and so has no g shift and no orbital term. It has no vibrations either. Nuclear spins, moments and abundances are from EasySpin's table, after Stone (IAEA INDC(NDS)-0658 and 0650).", "lab_check": "For transition-metal guests' own nuclei, the method missed its check against 28 measured couplings: HSE06's median error in a coupling's size was 39%, with 8 within 30%. DD-PBE0's was 39%, r²SCAN's 51% and PBEsol's 48%. Even the 16 d³ and d⁵ ions of V to Fe, which have little orbital moment, were all too small in size in HSE06, by 30 to 57%. The 5 d⁷ and d⁸ ions of Co, Ni and Cu, whose orbital term is left out, were all too large, by 15 to 216%. For nuclei other than transition-metal guests' own, the method passed its check against 73 measured couplings of 45 centres: HSE06's median error in a coupling's size was 7%, with 65 within 30%. DD-PBE0's was 7%, r²SCAN's 10% and PBEsol's 19%. HSE06's median error in 16 measured quadrupole couplings' sizes was 8%, and 58 of 71 centres had the point group of their source's model. Signs weren't checked, and many of the measured values were read from abstracts or from others' tables. Another 8 measured centres have no finished calculation.", "known_error": "In tests in HSE06 on a few centres, the largest coupling of the atom with the most spin changed by up to 7% in a cell twice as large (5 centres, in SiC, AlN, Si₃N₄ and HfO₂), by up to 3% with a higher cutoff and finer grids (9 centres), and by under 1% when relaxed further (10). In the first two of those tests, weaker couplings changed by up to 11% and 6%. All of those were at the Γ point. For five more centres in smaller cells of InGaZnO₄, In₂O₃ and ZnO, three of them at a mean-value point, the higher cutoff and finer grids changed none by over 4%. In narrower gaps the spin reaches further, and the errors are larger: for Se⁺ in Si, in PBEsol, 512 sites on a mesh changed the nearest Si's coupling by about 20%, and a weaker one by over a factor of two. Each PAW file was tested on a few small radicals or free ions, against all-electron X2C in PySCF in the same functional, with the coupling's operator by our own code. Each isotope below has VASP's error in a for the worst test with s-like spin, and for the worst with pure p or d spin, whose a comes from polarisation alone, where there was such a test. Those errors are percentages of the all-electron HSE06 value, and a positive one lies on the side away from zero. With p or d spin, much of r²SCAN's and PBEsol's difference from HSE06 in a is this error in the core's treatment, so b and the atoms' spins compare the functionals more fairly. The field gradients weren't tested in that way. Quadrupole couplings of B, Zn, Ga, Ge and In may be somewhat off. Searching 61 defects again, with three times the random moves, found a lower state at 7 of their 183 stable charges (4%).", "definitions": "Couplings are for H = S·A·I, with the state's whole spin S, and include the sign of the isotope's magnetic moment. The isotropic part a is the contact term. The axial part b is half of the dipolar principal value of largest size, so an axial tensor has a + 2b along its axis and a − b across it. At g = 2, 28.0 MHz splits a line by 1 mT. Vzz is the electric field gradient's principal value of largest size, and η is |Vxx − Vyy|/|Vzz|. In the methods other than HSE06, b and Vzz are from the principal values whose axes lie nearest to HSE06's. An atom's spin is the net spin, in electrons, of all the space that is nearer to it than to any other atom, so a vacancy's is shared among its neighbours. The parts by angular momentum are those within its PAW sphere, which misses much of a diffuse orbital and can take in some of a neighbour's. Places are in Å from the defect's middle. They and the axes are in the Cartesian frame of the primitive cell below. A small v is a vacancy.", "notes": ["In the search this charge was never the lowest, at any Fermi level in the gap, so it would be seen only out of equilibrium, as after light or irradiation.", "No a is given in r²SCAN for Ta. In the other methods it may be well off too, through the PAW file. "], "structure_in_HSE06": {"in_words": "One O lies between the sites, with 1 N at 1.34 Å, 1 Ta at 2.03 Å, 6 O at 2.36 to 2.82 Å and 3 Hf at 2.53 to 2.90 Å. One N lies on a 3-fold site of O, with 1 O at 1.34 Å, 1 Ta at 2.10 Å and 2 Hf at 2.20 to 2.44 Å. One Ta lies on a 7-fold site of Hf, with 7 O at 2.00 to 2.27 Å and 1 N at 2.10 Å.", "atoms_as_element_x_y_z_spin": ["O -0.57 -0.19 0.68 0.34", "N -0.32 0.90 -0.06 0.54", "Ta 0.90 -0.72 -0.62 -0.02", "O -0.71 -1.85 -0.98 0.01", "O 1.53 -2.07 0.79 0.00", "O 2.38 0.46 -1.48 0.00", "O 1.93 -2.12 -1.75 0.00", "O 0.16 -0.03 -2.45 0.02", "Hf -2.18 2.08 -0.13 0.00", "O 1.91 0.42 1.07 0.01", "O -0.83 0.23 2.98 0.03", "Hf 0.43 1.61 2.15 0.01", "O -1.27 -2.50 1.76 0.00", "O -1.29 2.64 1.73 0.01", "O -3.15 0.49 1.11 0.00", "Hf -2.43 -0.99 2.51 0.00", "O -0.89 3.49 -0.84 0.00", "O -2.68 0.53 -1.51 0.01", "O 1.48 3.09 0.88 0.01"]}, "spin_on_all_atoms_by_element": {"HSE06": {"Hf": 0.02, "N": 0.54, "O": 0.46, "Ta": -0.02}, "DD-PBE0": {"Hf": 0.02, "N": 0.54, "O": 0.46, "Ta": -0.02}, "r²SCAN": {"Hf": 0.02, "N": 0.53, "O": 0.48, "Ta": -0.02}, "PBEsol": {"Hf": 0.03, "N": 0.47, "O": 0.51, "Ta": -0.01}}, "isotopes": {"¹⁷O": {"I": "5/2", "γ/2π_MHz/T": -5.774, "Q_barn": -0.0256, "natural_abundance_percent": 0.038, "tests_on_radicals": {"with s-like spin": {"all_electron_a_in_HSE06_MHz": -275, "VASP's_error_percent": {"HSE06": 3, "r²SCAN": 15, "PBEsol": 6}}, "with pure p spin": {"all_electron_a_in_HSE06_MHz": -58.8, "VASP's_error_percent": {"HSE06": 5, "r²SCAN": 69, "PBEsol": 19}}, "VASP's_error_in_b_in_HSE06_percent": 2}}, "¹⁴N": {"I": "1", "γ/2π_MHz/T": 3.078, "Q_barn": 0.02044, "natural_abundance_percent": 99.632, "tests_on_radicals": {"with s-like spin": {"all_electron_a_in_HSE06_MHz": 127, "VASP's_error_percent": {"HSE06": 2, "r²SCAN": 13, "PBEsol": 5}}, "with pure p spin": {"all_electron_a_in_HSE06_MHz": 26.2, "VASP's_error_percent": {"HSE06": 6, "r²SCAN": 67, "PBEsol": 22}}, "VASP's_error_in_b_in_HSE06_percent": 3}}, "¹⁸¹Ta": {"I": "7/2", "γ/2π_MHz/T": 5.163, "Q_barn": 3.17, "natural_abundance_percent": 99.988, "tests_on_radicals": {"with pure d spin": {"all_electron_a_in_HSE06_MHz": -978, "VASP's_error_percent": {"HSE06": 28, "r²SCAN": 41, "PBEsol": 19}}}}, "¹⁷⁷Hf": {"I": "7/2", "γ/2π_MHz/T": 1.728, "Q_barn": 3.37, "natural_abundance_percent": 18.6, "tests_on_radicals": {"with pure d spin": "none", "with s-like spin": {"all_electron_a_in_HSE06_MHz": 511, "VASP's_error_percent": {"HSE06": 10, "r²SCAN": 10, "PBEsol": 12}}, "VASP's_error_in_b_in_HSE06_percent": -7}}}, "about_the_shells": "No symmetry was imposed on the runs. The approximate point group has those of the crystal's operations that keep the nearby atoms within 0.07 Å (0.2 Å in a flexible network, if its bonds match), and the main spins and their couplings within 15%, in HSE06 or on a mesh if one was run. Spins and tensors are averaged over it, since the supercell and its k-point often have less symmetry than the defect. Where they split like nuclei by more than that, the group found is too low. A shell is the nuclei of one element that lie about as far from the defect's middle and whose principal values match within about 5% of the largest, by symmetry or by chance. Its values are their mean, and its place, neighbours and axis are those of one of them. Only the defect's own atoms, those with the most spin and the most strongly coupled are given, and none that lies nearly as close to the defect's image in the next cell. The values are for one frozen structure, whose spin can be gathered on fewer atoms than ESR finds. A real centre that hops or tunnels between like distortions shows their average, and one on another of the host's sites may differ.", "approximate_point_group": "C1", "shells": [{"nucleus": "¹⁷O", "count": 1, "role": "the defect's own", "place_Å": "-0.57 -0.19 0.68", "from_the_nearest_atom_with_the_most_spin_Å": 1.34, "neighbours": "1 N at 1.34 Å, 1 Ta at 2.03 Å and 2 Hf at 2.53 to 2.73 Å", "spin_on_each_atom": {"HSE06": 0.339, "DD-PBE0": 0.337, "r²SCAN": 0.33, "PBEsol": 0.323}, "spin_in_its_sphere_in_HSE06": {"s": 0.006, "p": 0.294}, "isotropic_a_MHz": {"HSE06": -33.3, "DD-PBE0": -30.5, "r²SCAN": -48.1, "PBEsol": -14.9}, "core's_part_of_a_in_HSE06_MHz": 53.2, "axial_b_MHz": {"HSE06": -62.6, "DD-PBE0": -62.3, "r²SCAN": -60.5, "PBEsol": -57.8}, "principal_values_in_HSE06_MHz": [-158, 31.9, 26.6], "axis_of_b_in_HSE06": "0.52 0.38 0.76", "quadrupole_coupling_eQVzz/h_MHz": {"HSE06": -8.66, "DD-PBE0": -8.64, "r²SCAN": -8.76, "PBEsol": -8.17}, "η_in_HSE06": 0.48}, {"nucleus": "¹⁴N", "count": 1, "role": "the defect's own and the one with the most spin in HSE06", "place_Å": "-0.32 0.90 -0.06", "neighbours": "1 O at 1.34 Å, 1 Ta at 2.10 Å and 2 Hf at 2.20 to 2.44 Å", "spin_on_each_atom": {"HSE06": 0.543, "DD-PBE0": 0.538, "r²SCAN": 0.525, "PBEsol": 0.475}, "spin_in_its_sphere_in_HSE06": {"s": 0.013, "p": 0.366}, "isotropic_a_MHz": {"HSE06": 17.4, "DD-PBE0": 16.1, "r²SCAN": 31.1, "PBEsol": 9.84}, "core's_part_of_a_in_HSE06_MHz": -29.2, "axial_b_MHz": {"HSE06": 29.2, "DD-PBE0": 28.9, "r²SCAN": 28.7, "PBEsol": 24.9}, "principal_values_in_HSE06_MHz": [75.8, -13.2, -10.4], "axis_of_b_in_HSE06": "0.54 0.36 0.76", "quadrupole_coupling_eQVzz/h_MHz": {"HSE06": -4.78, "DD-PBE0": -4.77, "r²SCAN": -4.76, "PBEsol": -4.38}, "η_in_HSE06": 0.87}, {"nucleus": "¹⁸¹Ta", "count": 1, "role": "the defect's own", "place_Å": "0.90 -0.72 -0.62", "from_the_nearest_atom_with_the_most_spin_Å": 2.1, "neighbours": "7 O at 2.00 to 2.27 Å and 1 N at 2.10 Å", "spin_on_each_atom": {"HSE06": -0.019, "DD-PBE0": -0.018, "r²SCAN": -0.02, "PBEsol": -0.014}, "spin_in_its_sphere_in_HSE06": {"s": -0.011, "d": -0.022}, "isotropic_a_MHz": {"HSE06": -34.9, "DD-PBE0": -31.3, "PBEsol": -33.7}, "axial_b_MHz": {"HSE06": 1.72, "DD-PBE0": 1.67, "r²SCAN": 1.88, "PBEsol": 1.56}, "principal_values_in_HSE06_MHz": [-38.4, -35.0, -31.5]}, {"nucleus": "¹⁷O", "count": 1, "place_Å": "-0.83 0.23 2.98", "from_the_nearest_atom_with_the_most_spin_Å": 3.16, "neighbours": "3 Hf at 2.05 to 2.08 Å", "spin_on_each_atom": {"HSE06": 0.033, "DD-PBE0": 0.035, "r²SCAN": 0.041, "PBEsol": 0.05}, "spin_in_its_sphere_in_HSE06": {"s": 0.001, "p": 0.03}, "isotropic_a_MHz": {"HSE06": -10.6, "DD-PBE0": -10.5, "r²SCAN": -12.8, "PBEsol": -10.0}, "core's_part_of_a_in_HSE06_MHz": 5.02, "axial_b_MHz": {"HSE06": -6.18, "DD-PBE0": -6.34, "r²SCAN": -7.33, "PBEsol": -8.35}, "principal_values_in_HSE06_MHz": [-22.9, -4.57, -4.26], "axis_of_b_in_HSE06": "-0.37 0.27 0.89", "quadrupole_coupling_eQVzz/h_MHz": {"HSE06": -1.22, "DD-PBE0": -1.18, "r²SCAN": -1.06, "PBEsol": -0.88}, "η_in_HSE06": 0.74}, {"nucleus": "¹⁷O", "count": 1, "place_Å": "0.16 -0.03 -2.45", "from_the_nearest_atom_with_the_most_spin_Å": 2.61, "neighbours": "2 Hf at 2.07 Å and 1 Ta at 2.09 Å", "spin_on_each_atom": {"HSE06": 0.025, "DD-PBE0": 0.025, "r²SCAN": 0.029, "PBEsol": 0.033}, "spin_in_its_sphere_in_HSE06": {"s": 0.001, "p": 0.021}, "isotropic_a_MHz": {"HSE06": -7.86, "DD-PBE0": -7.67, "r²SCAN": -9.23, "PBEsol": -6.56}, "core's_part_of_a_in_HSE06_MHz": 3.49, "axial_b_MHz": {"HSE06": -4.52, "DD-PBE0": -4.58, "r²SCAN": -5.18, "PBEsol": -5.4}, "principal_values_in_HSE06_MHz": [-16.9, -3.4, -3.28], "axis_of_b_in_HSE06": "-0.35 0.41 0.84", "quadrupole_coupling_eQVzz/h_MHz": {"HSE06": -1.51, "DD-PBE0": -1.48, "r²SCAN": -1.35, "PBEsol": -1.25}, "η_in_HSE06": 0.95}, {"nucleus": "¹⁷O", "count": 1, "place_Å": "-0.71 -1.85 -0.98", "from_the_nearest_atom_with_the_most_spin_Å": 2.93, "neighbours": "1 Ta at 2.00 Å and 2 Hf at 2.09 to 2.14 Å", "spin_on_each_atom": {"HSE06": 0.013, "DD-PBE0": 0.014, "r²SCAN": 0.017, "PBEsol": 0.023}, "spin_in_its_sphere_in_HSE06": {"s": 0.001, "p": 0.012}, "isotropic_a_MHz": {"HSE06": -4.47, "DD-PBE0": -4.47, "r²SCAN": -5.48, "PBEsol": -4.56}, "core's_part_of_a_in_HSE06_MHz": 2.02, "axial_b_MHz": {"HSE06": -2.94, "DD-PBE0": -3.03, "r²SCAN": -3.52, "PBEsol": -4.15}, "principal_values_in_HSE06_MHz": [-10.4, -1.86, -1.19], "axis_of_b_in_HSE06": "-0.08 0.53 0.84", "quadrupole_coupling_eQVzz/h_MHz": {"HSE06": -2.25, "DD-PBE0": -2.19, "r²SCAN": -2.03, "PBEsol": -1.8}, "η_in_HSE06": 0.97}, {"nucleus": "¹⁷O", "count": 1, "place_Å": "-2.68 0.53 -1.51", "from_the_nearest_atom_with_the_most_spin_Å": 2.79, "neighbours": "4 Hf at 2.13 to 2.29 Å", "spin_on_each_atom": {"HSE06": 0.011, "DD-PBE0": 0.012, "r²SCAN": 0.013, "PBEsol": 0.014}, "spin_in_its_sphere_in_HSE06": {"s": 0.001, "p": 0.009}, "isotropic_a_MHz": {"HSE06": -5.28, "DD-PBE0": -5.25, "r²SCAN": -6.25, "PBEsol": -5.18}, "core's_part_of_a_in_HSE06_MHz": 1.45, "axial_b_MHz": {"HSE06": -2.09, "DD-PBE0": -2.12, "r²SCAN": -2.37, "PBEsol": -2.35}, "principal_values_in_HSE06_MHz": [-9.47, -3.22, -3.16], "axis_of_b_in_HSE06": "0.93 0.14 0.34", "quadrupole_coupling_eQVzz/h_MHz": {"HSE06": -0.81, "DD-PBE0": -0.81, "r²SCAN": -0.79, "PBEsol": -0.77}, "η_in_HSE06": 0.55}, {"nucleus": "¹⁷⁷Hf", "count": 1, "place_Å": "-2.18 2.08 -0.13", "from_the_nearest_atom_with_the_most_spin_Å": 2.2, "neighbours": "6 O at 2.03 to 2.24 Å and 1 N at 2.20 Å", "spin_on_each_atom": {"HSE06": 0.002, "DD-PBE0": 0.002, "r²SCAN": 0.001, "PBEsol": 0.004}, "spin_in_its_sphere_in_HSE06": {"d": -0.002}, "isotropic_a_MHz": {"HSE06": 6.68, "DD-PBE0": 6.97, "r²SCAN": 4.86, "PBEsol": 8.73}, "axial_b_MHz": {"HSE06": 1.37, "DD-PBE0": 1.38, "r²SCAN": 1.28, "PBEsol": 1.41}, "principal_values_in_HSE06_MHz": [9.42, 5.62, 4.99], "axis_of_b_in_HSE06": "0.83 -0.52 -0.19"}], "agreement_between_methods": {"about": "Each is against HSE06. The overlap is 1 − Σ|s − s′|/Σ(|s| + |s′|) over all atoms, and is 1 where their spins are the same. The counts and the mean are over the shells above that have a principal value of 5 MHz or more in HSE06, and the mean is of the changes' sizes, in the principal value whose axis lies nearest to that of HSE06's largest. DD-PBE0 has nearly HSE06's share of exact exchange in this host, so their agreement is little test.", "DD-PBE0": {"overlap_of_the_atoms'_spins": 0.99, "shells_with_the_same_sign_of_a": "8 of 8", "same_strongest_shell": true, "mean_change_in_the_largest_principal_value_percent": 3}, "r²SCAN": {"overlap_of_the_atoms'_spins": 0.97, "shells_with_the_same_sign_of_a": "7 of 7", "same_strongest_shell": true, "mean_change_in_the_largest_principal_value_percent": 17}, "PBEsol": {"overlap_of_the_atoms'_spins": 0.92, "shells_with_the_same_sign_of_a": "8 of 8", "same_strongest_shell": true, "mean_change_in_the_largest_principal_value_percent": 14}}, "host_crystal": {"space_group": "P2_1/c", "primitive_cell_Å": ["5.1136 0.0000 -0.0068", "0.0000 5.1816 0.0000", "-0.8647 0.0000 5.2237"], "supercell_matrix": [[-1, 2, -1], [1, 2, 1], [2, -1, -1]], "nearest_image_Å": 12.4}, "run_times": ["a rough start in PBEsol or PBEsol+U, an HSE06 relaxation, and the couplings in HSE06 and then in the three other methods, in VASP (145 atoms): 8,825 s on 16 vCPUs (Intel Xeon)."]}